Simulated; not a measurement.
{"property": "binding of a point defect to a dislocation", "host": "Ge", "host_structure": "diamond-cubic", "dislocation": "Lomer edge dislocation", "burgers_vector": "1/2⟨110⟩, 4.02 Å long", "line": "⟨110⟩", "glide_plane": "{001}", "form": "5/7 ring (rings as seen along the line)", "defect": "Si in place of Ge", "series": ["Substitutes for Ge, and its vacancy, at the Lomer edge dislocation in Ge, by defect", "Si in place of Ge at the dislocations of Ge, by dislocation", "Substitutional Si at the Lomer edge dislocation in diamond-cubic elements, by host"], "definition": "The defect's energy in the perfect crystal less that at its best place found at the core, each over the same cell without it, so that a positive value means attraction. The defect is defined by the atoms added and removed, and may take any shape. The main value has the Fermi level 12% of the way up each method's own gap, which is about as near to the middle as the clean cores stay neutral in HSE06, and on each side the charge that HSE06 makes stable there, among those found. The cores' own bands keep their filling.", "cell": "A periodic cell of 560 atoms, 16.1 Å long along the line, has two straight dislocations of opposite sign. Each lies 20 Å from the nearest other, and the cell was strained to cancel its mean stress, except along the line. One dislocation takes the defect.", "method": "Plane-wave PAW DFT in our DFT code, at 0 K, with no vibrations or spin–orbit coupling. Every run has a cutoff of 330 eV (the middle of its fade, and below the program's default for many elements), with our DFT code's larger frozen core for Ge, and Gaussian smearing of 0.01 eV. r²SCAN relaxed the structures, at its own lattice. The values in HSE06 and a dielectric-dependent r²SCAN hybrid (5.6% exact exchange, which is 1/ε∞ in r²SCAN) are single points on those. Each supercell's energy follows our DFT code's search for lower electronic states, magnetic ones included. The reference is a perfect supercell of 576 atoms with the same length along the line. Forces are under 0.02 eV/Å, at the k-point (¼, ¼, ¼). Charged cells have Kumagai and Oba's correction, with r²SCAN's static permittivity (a mean of 17.7), and the two cells are aligned by the potential at the atoms farthest from the cores. A charge counts only where our own test finds its carriers bound to the defect, and not spread through the cell or along a core. A carrier that only a hybrid's own relaxation would trap is missed.", "search": "At the core the learned potential PET-MAD made 60 relaxations, from unlike sites and from random leaps. At each charge of the main search another learned potential relaxed 40 starts. DFT relaxed 11 structures: the lowest of those and some sites picked for their strain or bonding, and at other charges its own lowest and some with a bond opened. The perfect crystal was searched likewise, with 3 in DFT.", "known_errors": "This kind of calculation missed its small check against measurements. In Si, r²SCAN binds neutral O 44% and neutral B 90% more strongly than measured, and neutral Au 53% more weakly, though measurements average over sites. A weaker check of sites, mostly against images of nitride alloys, passed with 9 of 10: in eight cases in GaN, AlN and diamond (four from one experiment) r²SCAN puts the solute on the observed side of the core, as its size alone would, and in GaN it picks the dislocation that gathers more Al, but not the one that gathers more Mg. Binding energies in other hosts, and the charge levels, are unchecked. In 15 repeats, a cell with 1.8 times the atoms changed r²SCAN's binding by 0.025 eV (3%) on average, and by up to 0.08 eV (20%) for a charged dopant in GaAs. In 5, a longer line changed it by 0.016 eV (1%) on average. In 29 random cases, two searches from different seeds, one twice as wide and neither with exchanges of atoms, gave main values within 0.05 eV in 25. For a vacancy and an interstitial in SiC they differed by 0.6 and 0.7 eV (19 and 66%). In 6 cases the energy at some charge differed by over 0.1 eV, so the other charges and the levels are less sure. On 67 bindings in 14 semiconductors, r²SCAN in VASP differed by 0.024 eV (2%) on average, and at most by 0.18 eV (43%), for Cu in InP. That leaves out five in which VASP ended in another spin state, and those in which it gave no value. In 58 tests of r²SCAN, PBEsol and RPBE on small cells, these settings gave forces within 0.5% of those at 600 eV with the default cores.", "doubts": ["Some of these results are doubtful; see the notes after them."], "charge": {"at_the_core": 0, "in_the_perfect_crystal": 0}, "binding_energy_eV": {"r²SCAN": 0.15, "HSE06": 0.17, "dielectric-dependent r²SCAN hybrid": 0.16}, "agreement": "All find attraction. They span 0.02 eV, or 13% of their mean size.", "by_charge": {"+2": {"r²SCAN at the core": "leaves holes in a band", "r²SCAN in the perfect crystal": "leaves holes in a band"}, "0": {"r²SCAN at the core": "4 Ge at 2.33–2.35 Å, 0.0 μB", "r²SCAN in the perfect crystal": "4 Ge at 2.42 Å, 0.0 μB", "binding_eV": {"r²SCAN": 0.15, "HSE06": 0.17}}, "−2": {"r²SCAN at the core": "leaves electrons in a band", "r²SCAN in the perfect crystal": "leaves electrons in a band"}}, "charge_levels": {"about": "Transitions between the charges that count, in eV above the perfect crystal's valence edge, so with no shallow, hydrogen-like ones. HSE06 has only the charges that r²SCAN makes stable in or near its gap, at the core or in the crystal. The core's are given only within the window in which the clean core stays neutral, as judged by the clean array's bands and by opening a bond to trap two carriers.", "HSE06": {"crystal's_gap": 0.77, "in_the_perfect_crystal": "none found", "window": [0.05, 0.14], "at_the_core": "none found", "binding_eV_with_the_Fermi_level_at_the_window's_ends": [0.17, 0.17]}}, "by_place": {"about": "r²SCAN's binding at each unlike place that it relaxed, with the charge 0 there and in the perfect crystal. ", "columns": ["x from the core's middle (Å)", "y", "the clean site's volume (% over the crystal's)", "nearest atoms", "binding (eV)"], "rows": [[0.0, 4.5, -10.7, "4 Ge at 2.33–2.35 Å", 0.15], [1.8, 3.0, -6.7, "4 Ge at 2.32–2.40 Å", 0.09], [-1.2, 1.7, 2.8, "4 Ge at 2.38–2.45 Å", 0.02], [10.1, -7.6, 0.1, "4 Ge at 2.39–2.44 Å", 0.0, "between the dislocations"], [0.0, -2.9, 22.3, "4 Ge at 2.48–2.64 Å", -0.23]]}, "structures_in_r²SCAN": {"about": "Of the main states. Atoms are given in Å from the guest, with z along the line, and at the core y normal to {001}. The crystal's nearest neighbours are 2.46 Å apart. A Löwdin charge depends on its basis, and suits only a comparison of the two places.", "clean_core": {"period_ang": 4.02, "in_8.03_ang_of_line": {"rings_of_3_4_5_or_7_atoms": {"5": 4, "7": 4}, "atoms_without_their_four_usual_neighbours": {}}, "shortest_and_longest_bonds_ang": {"Ge–Ge": [2.37, 2.69]}, "least_and_greatest_bond_angle_deg": [97, 129]}, "at_the_core": {"ang_from_the_core's_middle": 4.5, "side": "the extra half-plane's (compressed)", "clean_site's_Voronoi_volume_percent_over_the_crystal's": -10.7, "clean_site's_neighbours": {"Ge": 4}, "electron's_potential_energy_at_the_clean_site_over_the_far_atoms'_eV": 0.43, "nearest_atoms": "4 Ge at 2.33–2.35 Å", "ang_off_its_site": 0.01, "host_atoms_that_moved_over_0.3_bonds": 0, "Lowdin_charge_e": 0.14, "moment_added_to_the_cell_muB": 0.0, "atoms": ["Si 0.00 0.00 0.00", "Ge -1.75 -1.53 0.00", "Ge 1.75 -1.53 0.00", "Ge 0.00 1.29 1.97", "Ge 0.00 1.29 -1.97", "Ge -1.25 -2.84 2.00", "Ge 1.25 -2.84 2.00", "Ge -1.24 -2.84 -2.01", "Ge 1.25 -2.84 -2.01", "Ge 3.77 -0.25 0.00", "Ge -3.77 -0.25 0.00", "Ge -1.99 2.60 -2.00", "Ge 1.99 2.60 2.00", "Ge -1.99 2.60 2.00", "Ge 1.99 2.60 -2.00", "Ge 0.00 0.01 4.00", "Ge 0.00 0.01 -4.01"]}, "in_the_perfect_crystal": {"nearest_atoms": "4 Ge at 2.42 Å", "ang_off_its_site": 0.0, "host_atoms_that_moved_over_0.3_bonds": 0, "Lowdin_charge_e": 0.13, "moment_added_to_the_cell_muB": 0.0, "relaxation_volume_from_the_cell's_pressure_ang3": -3.3, "atoms": ["Si 0.00 0.00 0.00", "Ge 0.00 2.42 0.00", "Ge -2.28 -0.81 0.00", "Ge 1.14 -0.81 -1.97", "Ge 1.14 -0.81 1.97", "Ge 1.16 -3.27 2.00", "Ge -3.47 0.00 2.00", "Ge 1.16 -3.27 -2.00", "Ge 3.47 0.00 2.00", "Ge -2.31 -3.27 0.00", "Ge -3.47 0.00 -2.00", "Ge 3.47 0.00 -2.00", "Ge -1.16 3.27 2.00", "Ge 2.31 3.27 0.00", "Ge -1.16 3.27 -2.00", "Ge 0.00 0.00 -4.01", "Ge 0.00 0.00 4.01"]}}, "notes_on_the_results": {"doubts": ["In r²SCAN the clean cell would itself take up charge at that Fermi level, so the neutral line isn't the true reference there.", "Our DFT code warned of gap_may_close in HSE06 and the dielectric-dependent r²SCAN hybrid.", "So whatever happens over about 5 Å from a core may owe more to the cell than to a lone dislocation."]}, "run_times": ["r²SCAN relaxation of the host alone in the dipole's cell, with a search for lower electronic states, in our DFT code (560 atoms): 370 s on 32 vCPUs (AMD EPYC).", "a search of a defect's sites and shapes, with the learned potential PET-MAD, 2 runs (560 to 576 atoms): 179 to 270 s each on 16 vCPUs (AMD EPYC).", "r²SCAN relaxation of the defect in the dipole's cell, with a search for lower electronic states, in our DFT code, 11 runs (560 atoms): 27 to 44 s each on one H100.", "relaxations with a learned potential, and not DFT, 6 runs (560 to 576 atoms): 3 to 8 s each on one shared H100.", "HSE06 single point of the defect in the dipole's cell, with a search for lower electronic states, in our DFT code, 2 runs (560 atoms): 47 s each on one H100.", "HSE06 single point of the host alone in the dipole's cell, with a search for lower electronic states, in our DFT code (560 atoms): 45 s on one H200.", "r²SCAN relaxation of carriers that the clean core traps, in the dipole's cell, with a search for lower electronic states, in our DFT code, 2 runs (560 atoms): 383 to 656 s each on 32 vCPUs (AMD EPYC).", "dielectric-dependent r²SCAN hybrid single point of the defect in the dipole's cell, with a search for lower electronic states, in our DFT code (560 atoms): 63 s on one H100.", "dielectric-dependent r²SCAN hybrid single point of the host alone in the dipole's cell, with a search for lower electronic states, in our DFT code (560 atoms): 55 s on one H200.", "r²SCAN relaxation of the host alone in the perfect supercell, with a search for lower electronic states, in our DFT code (576 atoms): 359 s on 32 vCPUs (AMD EPYC).", "r²SCAN relaxation of the defect in the perfect supercell, with a search for lower electronic states, in our DFT code, 3 runs (576 atoms): 27 to 33 s each on one H100.", "HSE06 single point of the defect in the perfect supercell, with a search for lower electronic states, in our DFT code (576 atoms): 49 s on one H100.", "HSE06 single point of the host alone in the perfect supercell, with a search for lower electronic states, in our DFT code (576 atoms): 46 s on one H200.", "dielectric-dependent r²SCAN hybrid single point of the defect in the perfect supercell, with a search for lower electronic states, in our DFT code (576 atoms): 64 s on one H100.", "dielectric-dependent r²SCAN hybrid single point of the host alone in the perfect supercell, with a search for lower electronic states, in our DFT code (576 atoms): 62 s on one H200."]}